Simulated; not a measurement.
{"formula": "CsRb2Bi", "space_group": "Fm-3m", "property": "phonon spectrum", "method": {"name": "harmonic phonons by finite displacements in r²SCAN+rVV10", "program": "The DFT code for the forces and phonopy 4.13 for the interpolation, with our own scripts for the force constants and sums", "known_error": "In our tests of r²SCAN on insulators without moments, the highest optical frequency at Γ, without any longitudinal shift, was typically 1.3% from the measured one (91 crystals) and the entropy at 298 K 1.2% (62), with nine in ten within about 6 and 4%, but one soft polar mode was 30% too low."}, "notes": ["The force constants are from frozen waves at 8 distinct wavevectors, on a superlattice that is at least 25 Å across.", "The LO–TO splitting is from Born charges and ε∞ found by perturbation theory with r²SCAN.", "The optical frequencies at Γ are without the shift of the longitudinal modes.", "The sums over the modes are given whether or not the crystal survives to each temperature, and leave out anharmonicity and thermal expansion.", "An instability between the calculated wavevectors could be missed, as could a weak one to a uniform strain.", "The Debye temperature is that of a Debye spectrum with the same mean frequency, and can lie far from the usual one, which rests on the sound waves.", "The dispersion's lines are in the reciprocal axes of the conventional cell, and run from Γ up to the wave that doubles the primitive cell. A point with * is interpolated, which is least sure for the lowest branches, and can make a real mode imaginary. At ζ = 0 the longitudinal modes have their shift for that direction.", "The vibrations are calculated without spin–orbit coupling, which can shift them with such heavy atoms.", "The remaining notes are on the crystal's structure and ground state.", "The ground state's two gaps alone don't show whether spin–orbit coupling has inverted the bands.", "Without spin–orbit coupling, the gap in r²SCAN+rVV10 of a compound of Pb, Bi or Po can be far wider than the real one, as it is in PbTe and Bi₂Te₃.", "With spin–orbit coupling a gap in r²SCAN+rVV10 is usually too narrow, unless the bands are inverted, so it needn't be nearer the real one than the gap without."], "structure": {"cell": {"a": 8.95}, "sites": [["Cs", "4a", 0, 0, 0], ["Rb", "8c", 0.25, 0.25, 0.25], ["Bi", "4b", 0.5, 0.5, 0.5]], "relaxed_in": "r²SCAN+rVV10", "starting_structure": "a calculated one from the Materials Project"}, "values": {"has_imaginary_modes": false, "highest_frequency_cm-1": 86, "optical_frequencies_at_gamma_cm-1": [43, 43, 43, 74, 74, 74, 75, 75, 75], "highest_longitudinal_frequency_at_gamma_cm-1": 83, "frequencies_at_zone_boundary_cm-1": {"X": [12, 12, 41, 46, 46, 54, 58, 60, 60, 84, 86, 86], "L": [26, 26, 32, 35, 35, 58, 68, 74, 74, 76, 76, 80]}, "dispersion_cm-1": {"(ζ, 0, 0)": {"ζ = 0": [0, 0, 0, 43, 43, 55, 74, 74, 75, 75, 75, 83], "ζ = 1/4*": [15, 15, 18, 39, 39, 55, 72, 72, 72, 77, 77, 83], "ζ = 1/2": [26, 26, 31, 32, 32, 56, 65, 69, 69, 81, 81, 84], "ζ = 3/4*": [18, 18, 39, 40, 40, 57, 58, 63, 63, 84, 85, 85], "ζ = 1": [12, 12, 41, 46, 46, 54, 58, 60, 60, 84, 86, 86]}, "(ζ, ζ, 0)": {"ζ = 0": [0, 0, 0, 43, 43, 55, 74, 74, 75, 75, 75, 83], "ζ = 1/4*": [11, 21, 29, 36, 44, 48, 71, 73, 75, 76, 77, 83], "ζ = 1/2": [14, 23, 34, 41, 46, 52, 65, 67, 74, 75, 80, 85], "ζ = 3/4*": [13, 24, 30, 46, 50, 53, 58, 62, 68, 80, 84, 85], "ζ = 1": [12, 12, 41, 46, 46, 54, 58, 60, 60, 84, 86, 86]}, "(ζ, ζ, ζ)": {"ζ = 0": [0, 0, 0, 43, 43, 55, 74, 74, 75, 75, 75, 83], "ζ = 1/8*": [9, 9, 20, 42, 42, 51, 74, 74, 75, 75, 76, 82], "ζ = 1/4": [18, 18, 36, 40, 40, 44, 74, 74, 74, 75, 75, 82], "ζ = 3/8*": [24, 24, 34, 37, 37, 53, 69, 74, 74, 76, 76, 81], "ζ = 1/2": [26, 26, 32, 35, 35, 58, 68, 74, 74, 76, 76, 80]}}, "density_of_states": {"bin_width_cm-1": 5, "percent_of_modes": [0, 0, 2, 5, 8, 4, 6, 5, 6, 7, 6, 5, 6, 8, 8, 10, 12, 3]}, "mean_frequency_cm-1": 55, "mean_frequency_by_element_cm-1": {"Cs": 39, "Rb": 66, "Bi": 47}, "debye_temperature_of_the_mean_frequency_K": 105, "widest_gap_cm-1": 0, "zero_point_energy_meV_per_atom": 10.1, "vibrational_free_energy_meV_per_atom": {"50 K": 6, "100 K": -8, "200 K": -54, "298 K": -111, "600 K": -332, "1000 K": -686}, "vibrational_entropy_J_per_K_mol_atoms": {"50 K": 19.1, "100 K": 34.5, "200 K": 51.2, "298 K": 61.1, "600 K": 78.4, "1000 K": 91.2}, "isochoric_heat_capacity_J_per_K_mol_atoms": {"50 K": 20.0, "100 K": 23.5, "200 K": 24.6, "298 K": 24.8, "600 K": 24.9, "1000 K": 24.9}, "isochoric_specific_heat_at_298_K_J_per_g_K": 0.193, "mean_on_site_force_constant_N_per_m": {"Cs": 15, "Rb": 24, "Bi": 31}, "rms_displacement_along_one_axis_at_298_K_Å": {"Cs": 0.272, "Rb": 0.2, "Bi": 0.166}, "rms_displacement_along_one_axis_at_0_K_Å": {"Cs": 0.065, "Rb": 0.06, "Bi": 0.045}}, "ground_state": {"method": "r²SCAN+rVV10", "program": "dft", "energy_above_hull_meV_per_atom": 0, "magnetic_order": "none"}, "notes_on_the_results": {"notes": ["The zone's boundary is listed only where a wave doubles the cell. The softest mode there has 60% of its kinetic energy on Cs, 24% on Rb and 17% on Bi, and moves the atoms mostly across the wavevector. Cs moves furthest.", "The spectrum has no gap wider than 6 cm⁻¹."]}, "run_times": {"this_property": ["r²SCAN+rVV10 single point (4 atoms, 8×8×8 k-mesh): 14 s on 4 vCPUs (Intel Xeon).", "r²SCAN+rVV10 single point, 17 runs: from 17 s (4 atoms, 8×8×8 k-mesh) to 93 s (16 atoms, 128 k-points) on 16 vCPUs (Intel Xeon), summing to 17 min.", "r²SCAN DFPT permittivity and Born charges with their ground state (4 atoms, 5×5×5 k-mesh, 7×7×7 k-mesh for the density and further k-points of its own for the field's response): 76 s on 4 vCPUs (Intel Xeon).", "phonopy, phonon spectrum and thermal properties from given force constants (4 atoms): 2 s on 4 vCPUs (Intel Xeon).", "phonopy, phonon density of states from given force constants (4 atoms): 3 s on 4 vCPUs (Intel Xeon).", "phonopy, phonon dispersion from given force constants (4 atoms): 2 s on 4 vCPUs (Intel Xeon).", "Together these used 4.5 vCPU-hours."]}}